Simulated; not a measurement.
{"step": "CH3OH* → CH2OH* + H*", "covered_by": "acac*, 2 in the cell, or 1.3 a nm²", "abbreviations": {"acac": "acetylacetonate, C5H7O2"}, "face": "Rh(111)", "about": "Part of a network of reactions for the thermal atomic layer deposition of Rh on itself. The slab was cut from the crystal at rev-vdW-DF2's lattice (a = 3.811 Å), and is 6.6 Å thick, with its lowest 50% of atoms held. In rev-vdW-DF2's tests of this slab with Cl, CO and an adatom, a finer k-mesh than the energies' moved an energy of adsorption by up to 0.01 eV (0.6%), a wider cell (where the site was the same) by 0.04 eV (2.1%), and more held layers by 0.06 eV (3.0%), where the percentages are of those energies' mean size. The clean slab has no moment in rev-vdW-DF2, but r²SCAN+rVV10 has a magnetic state that is 3 meV an atom lower, which isn't used.", "method": "Plane-wave PAW DFT in our DFT code. rev-vdW-DF2 made the structures and vibrations, from starts that learned potentials proposed, and r²SCAN+rVV10, optB88-vdW and RPBE are single points on those structures. optB88-vdW is close kin to rev-vdW-DF2, so their agreement shows little. RPBE has no dispersion, so it binds large fragments too weakly, to the slab and to each other. A star marks what is adsorbed. Energies are electronic, with no zero-point energy unless they say so. PET-MAD ran with D3 dispersion. The slab is Rh100, with its lowest 50 atoms held, in a cell of 1.57 nm² by 25 Å, with a dipole correction. Its k-mesh is 2×2 shifted for structures and 3×3 for energies, which are extrapolated from a Gaussian smearing of 0.2 eV. Each energy had a search for lower electronic states. rev-vdW-DF2's also tested for a magnet, and the other methods have spin only where it found one. In a bond or a structure the slab's atoms are marked (s) and the layer's (l), and z is from the slab's highest atom under the layer alone. Atoms count as bonded within 1.22 times the sum of their covalent radii plus 0.1 Å, and hollows of different stacking aren't told apart. Wavenumbers are with the slab held still, so by the reduced mass the stretch of a bond to one of its atoms is too low, by up to about half where that atom is much the lighter. The layer is held still too, so the stretch of a heavy atom's bond to one of its light atoms can be several times too low. The layer's copies are spectators, and whatever the equation names is added to them. Every structure has that same count, which stay whole on the slab but are arranged anew, and its energy is taken against the layer alone, as its own search arranged it, which needn't be the lowest way. What is added can squeeze the spectators into the rest of a small cell, which can cost more than on a wide face at this coverage. Only a metal atom that is added, bare or in a complex, may bond to spectators, and not if one of its ligands is their like. Any other bond to one counts as another species, and so as another step. Whether such a layer would form, or last at a process's temperature, isn't tested here. Each reactant and product is at its lowest found, in a cell of its own with the whole layer.", "the_layer_alone_in_rev-vdW-DF2": {"copies_by_their_bonds": {"C to 1 Rh (×3); O to 1 Rh; O to 2 Rh": 2}}, "search": "The learned potential PET-MAD began 18 scans and 40 guesses with the bonds half made, tried tops in 64 further arrangements of the spectators, and refined the lowest. DFT tried 3 of its lowest paths, and a lower one may exist. Moves between sites, of the spectators too, are taken to be faster than the step.", "known_errors": ["Against 15 barriers of small molecules on Ru, Rh, Ir and NiAl, derived from measurements (three are those of functionals that match molecular beams, one of them RPBE), the mean absolute error was 0.41 eV (46% of the mean size) in rev-vdW-DF2, 0.50 (55%) in r²SCAN+rVV10, 0.35 (39%) in optB88-vdW and 0.16 (18%) in RPBE. On average rev-vdW-DF2 put the 7 from the gas 0.56 eV (77%) too low, the 5 splittings on the surface 0.29 eV (31%) too low and the 3 recombinations 0.28 eV (22%) too high. In rev-vdW-DF2, 29 differences between them of over 0.2 eV (0.87 on average) were 58% off, and 86% had the right sign. So rev-vdW-DF2 missed our pass mark (0.2 eV and 25%, with differences under 50% off and 85% right in sign). RPBE met it. Trends between faces are barely tested. No measured case had a halogen, a precursor or a large ligand, or was on Mo or a silicide.", "That check is of clean faces. Among spectators only two values were checked, water's binding among O on Ru and CO's barrier to burning among O on Rh (with 0.44 of a layer, against the measured 0.5), and the mean absolute error was 0.18 eV (20% of the mean size) in rev-vdW-DF2, 0.33 (37%) in r²SCAN+rVV10, 0.18 (21%) in optB88-vdW and 0.27 (30%) in RPBE. These are too few for a pass.", "A lower arrangement may exist. A fragment that is no step's reactant has seldom had such a start.", "Of 161 random states and tops on covered faces, a search twice as long from another seed found one lower by over 0.1 eV for 29 (18%), by 1.12 eV at most, and only a higher one for 25. It found one for 1 of the 2 that had none.", "In 14 random cases with no spin in the narrower cells, VASP's r²SCAN+rVV10 gave the saddles' heights over their two ends within 0.008 eV of this program's on average (1.0% of their mean size), and 0.04 eV at worst."], "outcome": "The top is a saddle that was converged on DFT's forces, with a negative curvature along its mode. DFT relaxations from its two sides gave the structures before and after it. Those could stop at 0.05 eV/Å, so either may be a shelf and no true minimum.", "top_above_the_reactants_eV": {"covered": {"rev-vdW-DF2": 0.64, "r²SCAN+rVV10": 0.6, "optB88-vdW": 0.76, "RPBE": 0.92, "range": "0.32 eV, 44% of their mean size (0.16 eV without RPBE)"}, "clean": {"rev-vdW-DF2": 0.68, "r²SCAN+rVV10": 0.65, "optB88-vdW": 0.79, "RPBE": 0.89}}, "top_above_the_free_molecule_eV": {"covered": {"rev-vdW-DF2": -0.19, "r²SCAN+rVV10": -0.42, "optB88-vdW": -0.15, "RPBE": 0.85, "range": "1.27 eV, 316% of their mean size (0.27 eV without RPBE)", "signs": "differ, but only by RPBE's"}, "clean": {"rev-vdW-DF2": 0.02, "r²SCAN+rVV10": -0.18, "optB88-vdW": 0.1, "RPBE": 0.86}}, "top_above_the_products_eV": {"covered": {"rev-vdW-DF2": 0.61, "r²SCAN+rVV10": 0.65, "optB88-vdW": 0.64, "RPBE": 0.71, "range": "0.10 eV, 15% of their mean size (0.04 eV without RPBE)"}, "clean": {"rev-vdW-DF2": 0.81, "r²SCAN+rVV10": 0.86, "optB88-vdW": 0.83, "RPBE": 0.78}}, "reaction_energy_eV": {"covered": {"rev-vdW-DF2": 0.03, "r²SCAN+rVV10": -0.05, "optB88-vdW": 0.12, "RPBE": 0.2, "range": "0.25 eV, of values near zero (0.17 eV without RPBE)", "signs": "differ"}, "clean": {"rev-vdW-DF2": -0.13, "r²SCAN+rVV10": -0.22, "optB88-vdW": -0.04, "RPBE": 0.12}}, "rise_of_the_top_from_the_clean_face_eV": {"rev-vdW-DF2": -0.22, "r²SCAN+rVV10": -0.24, "optB88-vdW": -0.24, "RPBE": -0.02, "range": "0.22 eV, 122% of their mean size (0.02 eV without RPBE)", "signs": "too near zero to tell"}, "rates": {"about": "By transition-state theory, at kT/h over the highest in free energy of the top and the two sides, with no tunnelling, diffusion or count of equivalent paths. Where two fragments meet, a constant is per site, and is to be multiplied by both coverages. The adsorbate's atoms vibrate harmonically on a rigid slab, with imaginary modes and those under 50 cm⁻¹ raised to that, which understates the entropy of what is loosely bound. They leave out the layer's own vibrations and the entropy of its arrangements.", "°C": [200, 300, 400], "forward": {"rev-vdW-DF2_zero_point_change_to_the_top_eV": -0.15, "rev-vdW-DF2_prefactor_over_the_top_at_300_°C_per_s": "1.4e+12", "log10_rate_constant_per_s": {"rev-vdW-DF2": [6.9, 7.9, 8.6], "r²SCAN+rVV10": [7.4, 8.2, 8.9], "optB88-vdW": [5.6, 6.8, 7.6], "RPBE": [4.0, 5.4, 6.5], "range": [3.4, 2.8, 2.4], "range_without_RPBE": [1.8, 1.4, 1.3]}}, "backward": {"rev-vdW-DF2_zero_point_change_to_the_top_eV": 0.01, "rev-vdW-DF2_prefactor_over_the_top_at_300_°C_per_s": "9.6e+12", "log10_rate_constant_per_s": {"rev-vdW-DF2": [6.3, 7.5, 8.4], "r²SCAN+rVV10": [5.9, 7.2, 8.1], "optB88-vdW": [6.0, 7.2, 8.1], "RPBE": [5.2, 6.6, 7.6], "range": [1.1, 0.9, 0.8], "range_without_RPBE": [0.4, 0.3, 0.3]}}, "from_the_gas": {"about": "Of an ideal gas that is trapped at every collision, and then either leaves or takes this step, on 15 sites a nm². It assumes a free way to where the path begins, which may be a ready hole in the layer, so the real chance may be orders of magnitude lower.", "collisions_per_site_and_s_at_10_Pa": [14000.0, 13000.0, 12000.0], "log10_chance_per_collision_if_the_way_in_is_free": {"rev-vdW-DF2": [-1.7, -2.1, -2.3], "r²SCAN+rVV10": [-0.1, -0.4, -0.7], "optB88-vdW": [-2.2, -2.5, -2.7], "RPBE": [-12.7, -11.2, -10.1], "range": [12.6, 10.8, 9.4], "range_without_RPBE": [2.1, 2.1, 2.0]}}}, "in_rev-vdW-DF2": {"apart": {"CH3OH*": "O to 1 Rh", "CH2OH*": "C to 1 Rh; O to 1 Rh", "H*": "H to 3 Rh"}, "along_the_path": {"before": {"eV_against_the_top_on_the_structures_mesh": -0.62, "parting_C1–H2_Å": 1.1, "bonded": "O to 1 Rh"}, "top": {"eV_against_the_top_on_the_structures_mesh": 0.0, "parting_C1–H2_Å": 1.5, "bonded": "C to 1 Rh; H to 1 Rh; O to 1 Rh"}, "after": {"eV_against_the_top_on_the_structures_mesh": -0.76, "parting_C1–H2_Å": 2.62, "bonded": "C to 1 Rh; H to 3 Rh; O to 1 Rh"}}, "at_the_top": {"bonds_to_the_slab_Å": {"C1–Rh(s)": [2.22], "H2–Rh(s)": [1.61], "O5–Rh(s)": [2.35]}, "own_bonds_Å": {"C1–H3": 1.1, "C1–H4": 1.1, "C1–O5": 1.43, "O5–H6": 1.0}, "bader_charge_e": 0.07, "bader_charges_e": {"C1": 0.36, "H2": 0.04, "H3": 0.05, "H4": 0.06, "O5": -1.05, "H6": 0.61}, "work_function_eV": {"the_layer_alone": 4.63, "with_it": 4.39}, "wavenumbers_cm-1": "860i 122 156 213 241 317 519 765 835 941 1088 1216 1351 1396 1991 2918 2996 3255", "to_the_nearest_spectators_Å": ["H6–O(l) 1.74", "O5–H(l) 2.77"], "structure_Å": "C1 0.00 0.00 2.07; H2 -1.03 0.82 1.35; H3 -0.51 0.43 2.95; H4 -0.07 -1.09 2.13; O5 1.37 0.39 2.09; H6 1.34 1.38 2.23; Rh(s) -0.58 0.21 -0.06; Rh(s) 2.11 0.25 -0.13; O(l) 0.63 2.93 1.88; H(l) 3.79 -0.91 2.39"}}, "notes": ["Some of the clean face's values are from a cell of another width."], "doubts": ["The barrier to getting through the layer from the gas has no estimate here, and may be what limits this step."], "run_times": ["a search for a fragment's layers with the learned potential PET-MAD (226 atoms): 5,466 s on 16 vCPUs (AMD EPYC).", "anneals by molecular dynamics, and relaxations with a learned potential, and not DFT (128 atoms): 128 s on one shared H100.", "relaxations with a learned potential, and not DFT (128 atoms): 2 s on one shared H100.", "rev-vdW-DF2 relaxation of a slab in our DFT code, 4 runs (128 atoms): 183 to 239 s each on 16 vCPUs (AMD EPYC).", "rev-vdW-DF2 single point on a slab in our DFT code, with a search for lower electronic states, 4 runs (128 to 134 atoms): 55 to 2,109 s each on 16 vCPUs (AMD EPYC, Intel Xeon).", "a search for a fragment's poses with the learned potential PET-MAD (106 atoms): 303 s on 16 vCPUs (AMD EPYC).", "a search for a step's saddles with the learned potential PET-MAD, 2 runs (106 to 134 atoms): 877 to 1,828 s each on 16 vCPUs (Intel Xeon).", "a search for a fragment's poses among spectators with the learned potential PET-MAD (134 atoms): 820 s on 16 vCPUs (Intel Xeon).", "rev-vdW-DF2 search for a saddle and its ends in our DFT code, with the learned potential PET-MAD choosing the steps (134 atoms): 2,112 s on 16 vCPUs (Intel Xeon).", "r²SCAN+rVV10 single point on a slab in our DFT code, with a search for lower electronic states, 2 runs (128 to 134 atoms): 434 to 635 s each on 16 vCPUs (AMD EPYC, Intel Xeon).", "optB88-vdW single point on a slab in our DFT code, with a search for lower electronic states, 2 runs (128 to 134 atoms): 114 to 467 s each on 16 vCPUs (AMD EPYC, Intel Xeon).", "RPBE single point on a slab in our DFT code, with a search for lower electronic states, 2 runs (128 to 134 atoms): 96 to 113 s each on 16 vCPUs (AMD EPYC, Intel Xeon).", "rev-vdW-DF2 force constants of an adsorbate by finite differences in our DFT code (134 atoms): 2,207 s on 16 vCPUs (Intel Xeon)."]}